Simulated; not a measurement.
{"formula": "YPd8In2", "space_group": "C2/m", "property": "electric field gradients and quadrupole couplings", "method": {"name": "r²SCAN", "program": "our DFT code", "known_error": "In our tests on 74 crystals, 83 quadrupole couplings of various elements lay typically 10% from the measured ones, and within 25% four times in five, though small ones can be far off."}, "notes": ["The gradients are for atoms at rest. Vzz is the tensor's principal value of largest size. A coupling is the size of eQVzz/h, for the isotope's tabulated quadrupole moment Q (Stone, IAEA, INDC(NDS)-0833, 2021). A site's number counts its element's sites in the structure's order.", "Spin–orbit coupling is left out, which can move the gradients at and beside In. In our tests it moved some heavy elements' by next to nothing, and Bi's in Bi₂Se₃ by over half."], "caution": "Some of these results are doubtful; see the notes after them.", "values": {"sites": {"Y": {"Vzz_1e21_V_per_m2": 0.41, "asymmetry": 0.04}, "Pd1": {"Vzz_1e21_V_per_m2": 3.07, "asymmetry": 0.65, "isotope": "105Pd", "quadrupole_coupling_size_MHz": 49.0, "highest_NQR_line_MHz": 13.7}, "Pd2": {"Vzz_1e21_V_per_m2": 4.24, "asymmetry": 0.19, "isotope": "105Pd", "quadrupole_coupling_size_MHz": 67.6, "highest_NQR_line_MHz": 20.1}, "Pd3": {"Vzz_1e21_V_per_m2": -7.32, "asymmetry": 0.59, "isotope": "105Pd", "quadrupole_coupling_size_MHz": 117, "highest_NQR_line_MHz": 33.1}, "Pd4": {"Vzz_1e21_V_per_m2": 3.95, "asymmetry": 0.9, "isotope": "105Pd", "quadrupole_coupling_size_MHz": 63.0, "highest_NQR_line_MHz": 16.9}, "In": {"Vzz_1e21_V_per_m2": -4.92, "asymmetry": 0.47, "Vzz_axis": "at 26° to its shortest bond (to Pd)", "isotope": "115In", "quadrupole_coupling_size_MHz": 91.8, "highest_NQR_line_MHz": 15.0}}}, "structure": {"cell": {"a": 14.402, "b": 4.145, "c": 6.465, "beta": 107.86}, "sites": [["Y", "2a", 0, 0, 0], ["Pd", "4i", 0.0947, 0, 0.464], ["Pd", "4i", 0.1805, 0, 0.915], ["Pd", "4i", 0.357, 0, 0.8019], ["Pd", "4i", 0.4598, 0, 0.2791], ["In", "4i", 0.2798, 0, 0.3426]], "relaxed_in": "r²SCAN", "starting_structure": "a calculated one from the Alexandria database"}, "ground_state": {"method": "r²SCAN", "program": "our DFT code", "energy_above_hull_meV_per_atom": 70, "magnetic_order": "none"}, "notes_on_the_results": {"notes": ["By Löwdin's projections, In's p orbital along the axis of Vzz holds 0.76 electrons, and the two across it 0.68 each on average. These counts move charge from anions to cations, so they compare only between sites with like neighbours, and to about 0.03 electron. In our tests an imbalance of under 0.2 electron followed the gradient poorly.", "The gradient at Pd1, Pd2, Pd3 and Pd4 is what is left of large parts that cancel. In our repeats of gradients over 0.3 × 10²¹ V/m² that passed our other checks, our DFT code's and VASP's sizes differed by over a quarter at 3 of 36 sites of Pd and 12 of 55 of Pt.", "At Y, Pd1, Pd2, Pd3 and Pd4, a coarser mesh of k-points may change the gradient by up to a quarter, or by 0.04 × 10²¹ V/m² where it is small.", "Where the asymmetry is near 1, Vzz's sign and axis say little."]}, "run_times": {"this_property": ["Our DFT code, r²SCAN single point with electric field gradients, 2 runs (11 atoms): 13 s (512 k-points) and 20 s (1,125 k-points) on 16 vCPUs (AMD EPYC).", "Our DFT code, r²SCAN single point (11 atoms, 512 k-points): 20 s on 16 vCPUs (AMD EPYC).", "Together these used 14 vCPU-minutes."]}}